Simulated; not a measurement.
{"material": "amorphous SiO₂/largely crystalline HfO₂ with an oxide layer of 75% V and 25% Lu", "family": "dipole layers between amorphous silica and largely crystalline hafnia", "design": {"dopant": "Lu", "codopant": "V", "share": 75}, "added_cations_1e14_per_cm2": {"Lu": 1.81, "V": 5.44}, "method": "Learned potentials made this structure. NEP89 quenched the two films, and PET-MAD relaxed them, and then, with every mass set to 25 u, melted the middle of the stack at 5000 K, held it at 3200 K for 4.5 ps, cooled it to 1400 K in 9 ps and then to 100 K, and relaxed it. r²SCAN at 500 eV (PAW, Γ point, dipole correction) then relaxed it for up to 12 steps, towards 0.12 eV/Å. Atoms tagged 0 stayed where the potentials put them, and those tagged 2 moved as one body. The undoped stacks' and crystalline oxides' values were calculated beforehand in the DFT code, with the same PAW files. A threshold shift is the vacuum step of a blank, which is the same stack with a layer of HfO₂, less this stack's.", "check_against_measurements": "This method missed its check: for six elements, differences between mean shifts were 0.32 V off, where 0.25 was allowed and predicting no change gives 0.44. That supports a large change's direction, and not its size. The other quantities are unchecked. No measured shift was compared for Lu. No measured shift was compared for V.", "limits": "There is no silicon channel, gate metal or fixed charge, and the layer was put at the interface by hand. The potentials have no explicit long-range electrostatics. PET-MAD's energies favour large dipoles more than r²SCAN's do, so it probably exaggerates differences between layers. The slab's free faces can set its gap. The melt's height is fixed by an assumed volume for each oxide, which the added thickness mostly repeats.", "note": "This is one small glass. Its step scatters from glass to glass by 0.6 to 1.2 V, depending on the layer, so only the mean of many is a prediction. A state's shares are as the DFT code divides it among the atoms, and another division would give other shares.", "zero_of_the_shifts": "The blank only adds HfO₂ to HfO₂, which should shift nothing, yet its vacuum step lies 0.26 ± 0.05 V from that of the stack with no layer, for an unknown cause. So the zero of these shifts is unsure by about that much, and those from the blank were mostly more negative than the measured ones. This layer's mean shift is negative from the blank and positive from the stack with no layer, so the calculation doesn't show which way it moves a threshold.", "threshold_shift_of_all_cells_V": {"mean": -0.112, "standard_error": 0.066, "cells": 127, "mean_from_the_stack_with_no_layer": 0.15}, "r2SCAN": {"vacuum_step_hafnia_less_silica_eV": -1.325, "slab_gap_eV": 1.272, "highest_filled_state_shares": {"O": 0.93, "Si": 0.0, "Hf": 0.06, "V": 0.01, "Lu": 0.0}, "lowest_empty_state_shares": {"O": 0.25, "Si": 0.0, "Hf": 0.02, "V": 0.72, "Lu": 0.0}, "threshold_shift_V": 0.871, "largest_force_left_eV_per_angstrom": 0.673, "dopants": {"Lu": {"effective_coordination_number": 4.88, "oxygen_bond_angstrom": 2.173, "share_of_its_oxygens_on_Si": 0.3, "share_of_its_oxygens_on_Hf": 0.7}, "V": {"effective_coordination_number": 4.08, "oxygen_bond_angstrom": 1.739, "share_of_its_oxygens_on_Si": 0.2, "share_of_its_oxygens_on_Hf": 0.68}}, "Si_O_Si_bridges": 42, "oxygens_on_one_Si": 12, "O_O_bonds": 0}, "structure_from_the_learned_potentials": {"cell_angstrom": [10.5, 10.5, 30.0], "elements": "O O Si Si Si O O O Si O O Si O O Si O Si O Si Si O O O O O Si O Si O O O O Si O Si Si O O Si O O O O Si O O O O O O Si O O Si O O O O O O Si O Si O Si Si O O O Si Si O O O O O O O Hf O O Hf O Hf O Hf Hf O Hf O Hf Hf O O Hf O O O Hf O O O O O O Hf O O Hf O O Hf O O Hf O Hf O Hf O Hf Hf Hf O Hf O Hf O O O Hf O O O O O O O O O Hf O O Hf O V O O Lu O O O O O O Lu O V V V O O V O O O O V O O", "tags": "11100011100110011011101000011110000000100010011110101111001111101011100022111121112122111221121122212221122111211111211112212211121212112211111211111111111111111111111111", "positions_angstrom": [[3.837, 2.875, 14.532], [8.761, 9.933, 11.104], [0.75, 6.064, 11.149], [5.177, 0.056, 6.896], [10.236, 8.836, 7.282], [8.065, 0.122, 8.595], [3.411, 3.815, 12.151], [0.2, 0.817, 9.912], [5.369, 0.706, 12.545], [1.141, 4.42, 7.676], [4.697, 5.555, 5.716], [1.95, 3.185, 11.747], [6.732, 10.381, 12.864], [2.021, 5.082, 5.311], [1.091, 3.98, 6.109], [0.25, 7.415, 14.462], [1.424, 8.083, 13.459], [6.965, 6.523, 6.859], [9.365, 10.356, 9.649], [4.81, 4.718, 9.514], [1.224, 6.3, 9.6], [5.476, 10.496, 8.459], [8.161, 6.939, 9.213], [4.266, 1.364, 6.497], [8.49, 2.088, 6.866], [3.159, 6.142, 5.841], [2.283, 10.496, 5.526], [4.634, 10.144, 9.831], [1.017, 4.505, 11.491], [2.202, 2.268, 10.43], [5.034, 6.134, 10.236], [9.384, 10.019, 6.486], [2.674, 8.983, 6.039], [4.204, 9.258, 6.617], [2.622, 1.268, 6.509], [8.585, 3.684, 6.523], [8.774, 4.814, 7.703], [2.877, 6.382, 7.428], [1.832, 0.907, 9.642], [6.706, 0.15, 6.29], [2.934, 7.616, 5.157], [1.292, 8.655, 6.871], [8.286, 6.602, 15.14], [8.154, 0.487, 7.017], [1.854, 2.555, 5.931], [7.079, 7.16, 11.505], [3.209, 4.59, 9.271], [2.828, 5.244, 14.931], [5.491, 3.572, 10.424], [9.471, 7.399, 7.089], [4.59, 3.459, 13.184], [7.084, 4.106, 5.932], [7.853, 4.752, 10.508], [8.328, 10.153, 12.663], [5.16, 0.65, 10.956], [5.189, 8.666, 10.139], [10.009, 3.853, 5.676], [5.543, 4.683, 8.079], [1.314, 9.642, 13.351], [9.682, 6.44, 11.343], [8.206, 6.322, 10.696], [4.696, 7.604, 12.437], [9.17, 7.87, 14.737], [2.164, 1.002, 8.069], [5.514, 7.413, 11.072], [2.068, 5.464, 8.492], [1.435, 2.276, 12.949], [2.978, 10.238, 9.971], [5.348, 4.819, 13.531], [8.352, 6.4, 7.722], [6.032, 5.204, 6.606], [10.206, 9.215, 8.863], [9.369, 3.284, 23.198], [1.863, 10.144, 22.579], [0.942, 5.802, 19.256], [10.16, 5.018, 21.25], [6.355, 10.281, 20.054], [8.043, 2.43, 17.968], [3.306, 8.545, 23.028], [4.598, 4.244, 16.735], [6.767, 1.925, 22.587], [7.687, 8.804, 19.342], [9.948, 8.628, 24.843], [5.908, 3.569, 21.911], [1.894, 1.55, 24.504], [3.075, 1.508, 22.841], [1.28, 3.789, 20.738], [5.033, 5.627, 21.97], [6.625, 2.996, 16.793], [4.123, 3.326, 22.994], [8.681, 1.365, 22.993], [2.06, 1.619, 18.273], [9.1, 7.261, 18.971], [6.805, 4.7, 23.739], [5.872, 10.425, 22.065], [6.891, 5.074, 17.156], [9.76, 6.978, 22.957], [7.207, 7.691, 24.769], [5.931, 6.564, 23.818], [3.469, 10.439, 18.689], [9.874, 10.119, 22.703], [1.499, 3.5, 22.705], [1.975, 8.596, 24.658], [6.824, 7.64, 17.74], [5.705, 2.356, 12.701], [0.62, 6.871, 24.418], [1.717, 6.76, 22.719], [4.574, 1.371, 21.292], [5.281, 6.362, 17.334], [2.77, 4.907, 21.004], [1.886, 4.975, 24.727], [2.441, 8.726, 18.854], [7.687, 4.357, 21.271], [8.092, 3.576, 12.778], [5.025, 1.33, 19.248], [4.703, 5.889, 19.277], [8.714, 5.188, 22.959], [6.314, 7.572, 20.27], [8.348, 3.127, 19.77], [1.717, 1.714, 20.945], [10.164, 7.058, 20.694], [3.018, 5.121, 23.019], [0.506, 3.333, 24.399], [0.63, 3.089, 18.804], [8.376, 8.488, 23.364], [9.89, 1.368, 24.686], [8.424, 6.397, 17.164], [3.288, 7.255, 17.531], [5.457, 1.57, 17.348], [7.374, 10.281, 23.362], [1.808, 6.718, 16.171], [9.91, 5.158, 24.739], [9.094, 0.923, 13.335], [5.391, 8.336, 22.581], [7.494, 6.826, 22.462], [8.809, 8.673, 21.026], [3.936, 6.711, 24.079], [4.302, 10.469, 23.266], [9.228, 8.565, 16.247], [0.968, 10.414, 18.71], [4.327, 6.474, 13.953], [6.298, 2.866, 19.925], [9.159, 4.703, 18.452], [0.682, 10.218, 24.292], [9.817, 3.18, 14.882], [10.248, 9.726, 17.24], [2.653, 7.683, 14.507], [8.723, 8.824, 13.535], [2.201, 0.879, 14.182], [7.778, 2.083, 10.572], [1.536, 7.1, 12.158], [7.247, 2.367, 15.071], [0.174, 0.393, 16.215], [1.963, 4.669, 17.09], [1.03, 8.434, 20.305], [0.331, 0.041, 20.829], [9.193, 1.654, 20.942], [8.643, 2.512, 14.027], [3.169, 3.771, 15.957], [7.11, 3.341, 11.24], [1.144, 8.434, 17.223], [3.475, 2.616, 19.06], [4.891, 6.84, 20.636], [4.091, 0.393, 13.432], [10.451, 5.985, 16.728], [8.933, 10.085, 18.343], [2.351, 2.163, 16.351], [0.373, 4.805, 18.05], [5.24, 7.033, 15.511], [3.573, 8.061, 20.665]]}, "structure_after_r2SCAN": {"cell_angstrom": [10.5, 10.5, 30.0], "elements": "O O Si Si Si O O O Si O O Si O O Si O Si O Si Si O O O O O Si O Si O O O O Si O Si Si O O Si O O O O Si O O O O O O Si O O Si O O O O O O Si O Si O Si Si O O O Si Si O O O O O O O Hf O O Hf O Hf O Hf Hf O Hf O Hf Hf O O Hf O O O Hf O O O O O O Hf O O Hf O O Hf O O Hf O Hf O Hf O Hf Hf Hf O Hf O Hf O O O Hf O O O O O O O O O Hf O O Hf O V O O Lu O O O O O O Lu O V V V O O V O O O O V O O", "tags": "11100011100110011011101000011110000000100010011110101111001111101011100022111121112122111221121122212221122111211111211112212211121212112211111211111111111111111111111111", "positions_angstrom": [[3.875, 2.77, 14.462], [8.797, 9.923, 11.108], [0.736, 6.072, 11.148], [5.177, 0.056, 6.896], [10.236, 8.836, 7.282], [8.065, 0.122, 8.595], [3.386, 3.807, 12.135], [0.189, 0.833, 9.898], [5.432, 0.67, 12.506], [1.141, 4.42, 7.676], [4.697, 5.555, 5.716], [1.915, 3.194, 11.735], [6.79, 10.367, 12.86], [2.021, 5.082, 5.311], [1.091, 3.98, 6.109], [0.202, 7.289, 14.484], [1.405, 7.976, 13.525], [6.965, 6.523, 6.859], [9.368, 10.359, 9.641], [4.821, 4.717, 9.519], [1.218, 6.294, 9.604], [5.476, 10.496, 8.459], [8.147, 6.93, 9.212], [4.266, 1.364, 6.497], [8.49, 2.088, 6.866], [3.159, 6.142, 5.841], [2.283, 10.496, 5.526], [4.621, 10.142, 9.82], [0.971, 4.512, 11.522], [2.158, 2.32, 10.395], [5.078, 6.109, 10.277], [9.384, 10.019, 6.486], [2.674, 8.983, 6.039], [4.204, 9.258, 6.617], [2.622, 1.268, 6.509], [8.585, 3.684, 6.523], [8.774, 4.814, 7.703], [2.877, 6.382, 7.428], [1.82, 0.938, 9.635], [6.706, 0.15, 6.29], [2.934, 7.616, 5.157], [1.292, 8.655, 6.871], [8.269, 6.548, 15.205], [8.154, 0.487, 7.017], [1.854, 2.555, 5.931], [7.083, 7.277, 11.487], [3.216, 4.613, 9.289], [2.856, 5.078, 14.931], [5.508, 3.567, 10.426], [9.471, 7.399, 7.089], [4.589, 3.426, 13.126], [7.084, 4.106, 5.932], [7.834, 4.813, 10.66], [8.376, 10.085, 12.672], [5.242, 0.615, 10.922], [5.08, 8.636, 10.138], [10.009, 3.853, 5.676], [5.543, 4.683, 8.079], [1.313, 9.538, 13.44], [9.684, 6.509, 11.341], [8.197, 6.388, 10.719], [4.706, 7.563, 12.478], [9.137, 7.799, 14.746], [2.164, 1.002, 8.069], [5.496, 7.422, 11.086], [2.068, 5.464, 8.492], [1.431, 2.246, 12.923], [2.976, 10.297, 10.006], [5.346, 4.781, 13.484], [8.352, 6.4, 7.722], [6.032, 5.204, 6.606], [10.206, 9.215, 8.863], [9.24, 2.84, 23.215], [1.734, 9.701, 22.596], [0.861, 5.363, 19.257], [10.035, 4.546, 21.225], [6.247, 9.847, 20.076], [7.99, 2.065, 17.996], [3.176, 8.101, 23.044], [4.54, 3.947, 16.778], [6.639, 1.483, 22.601], [7.615, 8.39, 19.406], [9.818, 8.184, 24.859], [5.771, 3.126, 21.928], [1.765, 1.106, 24.521], [2.946, 1.064, 22.858], [1.191, 3.309, 20.736], [4.903, 5.194, 21.974], [6.58, 2.647, 16.826], [3.994, 2.883, 23.011], [8.551, 0.922, 23.01], [1.977, 1.191, 18.078], [9.024, 6.84, 18.993], [6.675, 4.257, 23.755], [5.74, 10.012, 22.087], [6.837, 4.742, 17.11], [9.631, 6.534, 22.974], [7.077, 7.248, 24.786], [5.802, 6.121, 23.834], [3.434, 9.993, 18.562], [9.745, 9.676, 22.72], [1.369, 3.056, 22.721], [1.846, 8.152, 24.675], [6.765, 7.281, 17.799], [5.713, 2.327, 12.659], [0.491, 6.427, 24.434], [1.588, 6.316, 22.736], [4.449, 0.941, 21.29], [5.215, 6.035, 17.346], [2.655, 4.45, 21.015], [1.757, 4.532, 24.744], [2.361, 8.325, 18.874], [7.537, 3.949, 21.286], [8.084, 3.435, 12.848], [4.899, 0.888, 19.233], [4.616, 5.533, 19.277], [8.584, 4.744, 22.976], [6.246, 7.139, 20.323], [8.234, 2.716, 19.829], [1.624, 1.279, 21.066], [10.081, 6.615, 20.728], [2.888, 4.677, 23.035], [0.376, 2.889, 24.415], [0.63, 2.685, 18.723], [8.247, 8.044, 23.381], [9.76, 0.924, 24.703], [8.363, 6.061, 17.16], [3.172, 6.884, 17.545], [5.395, 1.23, 17.363], [7.244, 9.838, 23.379], [1.718, 6.417, 16.158], [9.781, 4.715, 24.756], [9.168, 0.819, 13.391], [5.261, 7.892, 22.597], [7.361, 6.38, 22.488], [8.699, 8.189, 21.079], [3.806, 6.268, 24.096], [4.172, 10.025, 23.282], [9.236, 8.601, 16.154], [0.969, 10.039, 18.818], [4.315, 6.414, 13.979], [6.201, 2.412, 19.946], [9.1, 4.299, 18.429], [0.552, 9.774, 24.309], [9.755, 3.082, 15.002], [10.213, 9.484, 17.34], [2.606, 7.514, 14.572], [8.708, 8.727, 13.524], [2.28, 0.81, 14.09], [7.827, 2.148, 10.52], [1.544, 7.06, 12.184], [7.218, 2.101, 15.08], [0.244, 0.325, 16.562], [1.878, 4.342, 16.983], [0.919, 7.998, 20.311], [0.244, -0.367, 20.868], [9.09, 1.238, 20.962], [8.637, 2.377, 14.091], [3.147, 3.55, 15.92], [7.117, 3.334, 11.267], [1.027, 8.128, 17.248], [3.326, 2.151, 19.018], [4.805, 6.44, 20.671], [4.157, 0.301, 13.37], [10.38, 5.647, 16.738], [8.937, 9.688, 18.514], [2.408, 1.884, 16.209], [0.284, 4.401, 18.036], [5.203, 6.849, 15.585], [3.483, 7.668, 20.667]]}, "run_times": ["melt and quench of 2 cells with the learned potential PET-MAD, 64 runs (170 atoms): 2,165 to 5,495 s each on 4 vCPUs (AMD EPYC, Intel Xeon).", "r²SCAN relaxation, 128 runs (170 atoms): 115 to 897 s each on 16 vCPUs (AMD EPYC, Intel Xeon).", "HSE06 single point, 4 runs (170 atoms): 672 to 1,406 s each on 16 vCPUs (AMD EPYC, Intel Xeon)."]}